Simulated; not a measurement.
{"formula": "C15H18Cl2O3", "space_group": "P-1", "property": "Bader charges", "method": {"name": "r²SCAN+rVV10, with Bader's analysis of the density", "program": "our DFT code", "known_error": "In our tests on over 100 crystals, our DFT code's and VASP's mean charges of an element differed by 0.01 e in the median, and by about 0.3 e at most, in perchlorates, where our DFT code's match a calculation with all the electrons."}, "notes": ["Sites are numbered by element in the order of the structure's list, and are given only where an element's atoms differ by 0.05 e or more.", "A Bader charge is not an oxidation state: in a salt it's usually smaller, and in an alloy it also counts how the atoms share the space.", "Our own script averages the atoms' charges, and gives any maximum of the density on a bond between two like atoms of a non-metal or metalloid to those atoms.", "The remaining notes are on the crystal's structure and ground state.", "In a crystal of molecules, the gap in r²SCAN+rVV10 was typically 35 to 45% narrower than by G₀W₀ in our tests."], "values": {"mean_charges_e": {"C": 0.18, "H": 0.08, "O": -1.19, "Cl": -0.25}, "charges_of_unlike_sites_e": {"C1": -0.01, "C2": 1.6, "C3": -0.03, "C4": -0.04, "C5": 0.02, "C6": -0.01, "C7": -0.04, "C8": 0.42, "C9": 0.01, "C10": -0.04, "C11": 0.06, "C12": 0.56, "C13": -0.03, "C14": -0.06, "C15": 0.23, "H1": 0.03, "H2": 0.03, "H3": 0.03, "H4": 0.03, "H5": 0.03, "H6": 0.02, "H7": 0.02, "H8": 0.07, "H9": 0.04, "H10": 0.04, "H11": 0.05, "H12": 0.06, "H13": 0.05, "H14": 0.05, "H15": 0.63, "H16": 0.13, "H17": 0.07, "H18": 0.06, "O1": -1.13, "O2": -1.25, "O3": -1.19}, "mean_basin_volumes_Å3": {"C": 8.8, "H": 6.3, "O": 16.2, "Cl": 29.0}}, "structure": {"cell": {"a": 7.178, "b": 8.347, "c": 12.498, "alpha": 74.62, "beta": 87.25, "gamma": 86.22}, "sites": [["C", "2i", -0.0063, 0.1712, 0.2195], ["C", "2i", 0.0415, 0.7232, 0.9875], ["C", "2i", 0.0498, 0.5764, 0.3486], ["C", "2i", 0.0842, 0.1976, 0.5686], ["C", "2i", 0.0905, 0.2388, 0.1073], ["C", "2i", 0.1046, 0.2983, 0.6399], ["C", "2i", 0.221, 0.0777, 0.5563], ["C", "2i", 0.2304, 0.1677, 0.9472], ["C", "2i", 0.2386, 0.12, 0.0733], ["C", "2i", 0.2701, 0.2781, 0.6989], ["C", "2i", 0.3067, 0.3929, 0.7705], ["C", "2i", 0.3616, 0.3045, 0.8909], ["C", "2i", 0.3822, 0.0553, 0.6168], ["C", "2i", 0.4067, 0.1562, 0.6867], ["C", "2i", 0.4603, 0.5053, 0.7121], ["H", "2i", 0.0009, 0.4509, 0.3646], ["H", "2i", 0.0423, 0.7851, 0.4783], ["H", "2i", 0.0597, 0.9504, 0.7746], ["H", "2i", 0.124, 0.7465, 0.7666], ["H", "2i", 0.1125, 0.6079, 0.2645], ["H", "2i", 0.0921, 0.1567, 0.2859], ["H", "2i", 0.1581, 0.5718, 0.4079], ["H", "2i", 0.1492, 0.3581, 0.1044], ["H", "2i", 0.1813, 0.4715, 0.7768], ["H", "2i", 0.2011, 0.0013, 0.5003], ["H", "2i", 0.2005, -0.0084, 0.1078], ["H", "2i", 0.2548, 0.0627, 0.9107], ["H", "2i", 0.3522, 0.3996, 0.9372], ["H", "2i", 0.379, 0.1292, 0.0999], ["H", "2i", 0.3731, 0.7144, 0.0696], ["H", "2i", 0.4148, 0.5668, 0.3033], ["H", "2i", 0.4666, 0.8594, 0.2669], ["H", "2i", 0.4884, 0.9602, 0.6093], ["O", "2i", 0.0368, 0.2304, 0.9248], ["O", "2i", 0.1985, 0.6587, 0.9907], ["O", "2i", 0.4563, 0.7723, 0.1044], ["Cl", "2i", 0.3906, 0.6327, 0.5796], ["Cl", "2i", 0.4677, 0.3616, 0.2078]], "relaxed_in": "r²SCAN+rVV10", "starting_structure": "a measured one from the Crystallography Open Database"}, "ground_state": {"method": "r²SCAN+rVV10", "program": "our DFT code", "energy_above_hull_meV_per_atom": 169, "magnetic_order": "none"}, "notes_on_the_results": {"notes": ["The basins leave out 2% of the cell, where the density is under 0.001 electrons per bohr³.", "The remaining notes are on the crystal's structure and ground state.", "Its volume ends 8% smaller than in the measured structure from which it began. The calculation leaves out thermal and zero-point expansion."]}, "run_times": {"this_property": ["Our DFT code, r²SCAN+rVV10 single point with Bader charges (76 atoms, 64 k-points): 51 s on 16 vCPUs (Intel Xeon)."]}}